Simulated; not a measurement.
{"formula": "MgV4O10", "space_group": "P-1", "property": "surface energy and band edges", "of": {"face": "(0 1 -1)", "termination": "VO, with O at 0.33 Å beneath it as cut"}, "method": {"name": "r²SCAN+U (U = 1 eV on V) on a slab, with HSE06 for the band edges that are marked so", "program": "dft", "known_error": "Magnets with a gap are untested, and on ten faces of other crystals ionisation energies were on average 0.8 eV too low in r²SCAN and 0.4 eV off in HSE06, and up to 1.7 and 1.1 too low. No slab in those tests had a U."}, "notes": ["The slab was started in the crystal's magnetic order, and no other was tried at the face.", "The band edges are the crystal's own, and leave out the face's states in the gap.", "The moments are sizes, for each element's outermost atoms, however deep those lie. Each is within a sphere whose radius is about 0.4 of its atom's shortest bond, so a change in that bond at the face changes the value by that alone.", "The cut breaks 10.4 V–O (1.72 to 2.04 Å) bonds per nm², for the two new faces together.", "The slab is bare and stoichiometric. A learned potential (PET-OMat) chose its cut and starting positions, from which r²SCAN+U relaxed it, with its middle held. A reconstruction may have been missed.", "The remaining notes are on the crystal's structure and ground state.", "r²SCAN+U can choose the wrong magnetic order, or give one to a crystal that really has none.", "A U can give moments to a compound with one d electron that really has none, as it does the metal SrVO₃, and VO₂, whose ions really pair."], "caution": "Some of these results are doubtful; see the notes after them.", "values": {"surface_energy_J_per_m2": 0.68, "ionisation_energy_eV": 6.68, "electron_affinity_eV": 5.54, "ionisation_energy_hse06_eV": 7.75, "electron_affinity_hse06_eV": 5.17, "gap_at_face_eV": 0.91, "filled_surface_states_above_valence_top_eV": 0.23, "tensile_surface_stress_averaged_over_directions_N_per_m": -0.3, "outer_atoms_move_out_from_slab_middle_A": {"V": -0.53, "O": 0.14}, "moment_within_spheres_of_topmost_atoms_μB": {"V": 0.68}, "their_moment_within_spheres_in_the_crystal_μB": {"V": 0.74}}, "structure": {"cell": {"a": 4.946, "b": 5.268, "c": 7.766, "alpha": 101.8, "beta": 108.23, "gamma": 99.89}, "sites": [["Mg", "1a", 0, 0, 0], ["V", "2i", 0.1553, 0.5965, 0.2072], ["V", "2i", 0.3328, 0.7756, 0.6814], ["O", "2i", 0.057, 0.7481, 0.7789], ["O", "2i", 0.1462, 0.354, 0.9536], ["O", "2i", 0.1866, 0.7742, 0.4499], ["O", "2i", 0.388, 0.9419, 0.1872], ["O", "2i", 0.4772, 0.5123, 0.6943]], "relaxed_in": "r²SCAN+U (U = 1 eV on V)", "starting_structure": "a calculated one from the Materials Project", "slab": {"atoms": 75, "thickness_A": 23.7, "surface_cell": {"a": 4.95, "b": 7.93, "gamma": 101.7}}}, "ground_state": {"method": "r²SCAN+U", "program": "dft", "energy_above_hull_meV_per_atom": 20, "magnetic_order": "ferromagnetic", "kind_of_order_is_decided_in_this_method": false}, "notes_on_the_results": {"notes": ["In HSE06 the crystal and the slab may have their open shells in different states, so its band edges are less sure.", "In the slab's middle, the orbitals that have a U started from the crystal's own filling. Near its faces they went on from a thinner slab's, which had started from that too. The free atoms were slightly shaken. Some or all of the outer V ions ended in another filling than the crystal's. The outer ions' other fillings weren't searched, and one may lie lower.", "Another cut of this face gives 0.68 J/m².", "The remaining notes are on the crystal's structure and ground state.", "The magnetic order is undecided, since the lowest states are too close to rank with confidence.", "The gap depends on the order: in r²SCAN+U and on the same k-points, another state, with opposed spins and no net moment, has a gap that is 0.22 eV wider."]}, "run_times": {"this_property": ["The learned potential PET-OMat, first guess at the structure, which DFT may not use (15 atoms): 8 s on 4 vCPUs (Intel Xeon).", "The learned potential PET-OMat, screening and relaxations of candidate slabs, 4 runs: from 1.9 min (at most 96 atoms, 1 face) to 11 min (at most 96 atoms, 17 faces) on 16 vCPUs (AMD EPYC), summing to 18 min.", "r²SCAN+U relaxation in a fixed cell, 16 runs (spin-polarised): from 30 s (15 atoms, 72 k-points, 7 steps) to 7.9 min (75 atoms, 15 k-points, cell with vacuum, 8 steps) on 16 vCPUs (AMD EPYC), summing to 43 min.", "r²SCAN+U single point, 21 runs (spin-polarised): from 11 s (15 atoms, 90 k-points) to 4.7 min (90 atoms, 20 k-points, cell with vacuum) on 16 vCPUs (AMD EPYC), summing to 26 min.", "r²SCAN+U single point with band energies, 4 runs (spin-polarised, cell with vacuum): from 4.0 min (45 atoms, 36 k-points, bands at 38 k-points) to 10 min (90 atoms, 20 k-points, bands at 20 k-points) on 16 vCPUs (AMD EPYC), summing to 26 min.", "r²SCAN+U single point with band energies (15 atoms, 48 k-points, bands at 1 k-point, spin-polarised): 30 s on 4 vCPUs (AMD EPYC).", "HSE06 single point with band energies (15 atoms, 48 k-points, bands at 4 k-points, spin-polarised): 68 s on 16 vCPUs (Intel Xeon).", "HSE06 single point, 3 runs (spin-polarised, cell with vacuum): from 53 min (30 atoms, 16 k-points) to 2.5 h (45 atoms, 12 k-points) on 16 vCPUs (AMD EPYC), summing to 4.8 h.", "HSE06 single point, unfinished (60 atoms, 9 k-points, spin-polarised, cell with vacuum): 6.3 h on 16 vCPUs (AMD EPYC).", "Together these used 207 vCPU-hours.", "These runs were for 5 cuts of its faces together."]}}